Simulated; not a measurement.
{"formula": "HgZnSe2", "space_group": "Cm", "property": "band gap under pressure", "method": {"name": "r²SCAN+rVV10, from cells of slightly less and more volume with the shape and atoms relaxed, at 0 K", "program": "dft", "known_error": "In our tests of r²SCAN on nine mostly stiff crystals without moments, the gap's dE/d ln V was on average 1.0 eV from the measured one and its dE/dP 7 meV per GPa, though a soft crystal's error per GPa can be many times that."}, "notes": ["The slopes leave out spin–orbit coupling, which can change them."], "caution": "The crystal's structure or ground state is in some doubt; see the notes after the results.", "structure": {"cell": {"a": 13.765, "b": 4.132, "c": 7.256, "beta": 99.46}, "sites": [["Hg", "2a", 0, 0, 0], ["Hg", "2a", 0.2434, 0, 0.7274], ["Zn", "2a", 0.4919, 0, 0.4795], ["Zn", "2a", 0.7481, 0, 0.2386], ["Se", "2a", 0.1958, 0, 0.0671], ["Se", "2a", 0.4384, 0, 0.7828], ["Se", "2a", 0.6714, 0, 0.5196], ["Se", "2a", 0.9282, 0, 0.3168]], "relaxed_in": "r²SCAN+rVV10", "starting_structure": "a calculated one from the Alexandria database"}, "values": {"gap_slope_with_pressure_meV_per_GPa": 39.2, "gap_slope_with_log_volume_eV": -2.34, "least_direct_gap_slope_with_log_volume_eV": -2.34, "hydrostatic_bulk_modulus_GPa": 59.8}, "ground_state": {"method": "r²SCAN+rVV10", "program": "dft", "energy_above_hull_meV_per_atom": 23, "band_gap_eV": 0.36, "band_gap_with_spin_orbit_eV": 0.29, "magnetic_order": "none"}, "notes_on_the_results": {"notes": ["With 1% less and more volume (steps of 0.01 in ln V), and the shape and atoms relaxed, the pressure changes by +0.61 and −0.58 GPa, which is a bulk modulus of 59.8 GPa. Each 1% of volume changes a by 0.34%, b by 0.37% and c by 0.30%, and the angles too.", "The r²SCAN+rVV10 gap changes by +23 meV when squeezed and by −23 meV when stretched, so dE/d ln V is −2.34 eV and dE/dP is 39.2 meV per GPa.", "The gap stays direct, so the least direct gap has nearly the same slope.", "The remaining notes are on the crystal's structure and ground state.", "Another structure of this formula, one from Alexandria in space group I-42d, lies 6 meV per atom below the crystal.", "In r²SCAN+rVV10, a gap as narrow as this crystal's is often half the real one, or less."]}, "run_times": {"this_property": ["r²SCAN+rVV10 relaxation in a fixed cell, 7 runs (8 atoms, 200 k-points): from 12 s (1 step) to 39 s (5 steps) on 16 vCPUs (AMD EPYC), summing to 3.1 min.", "r²SCAN+rVV10 single point with band energies, 3 runs (8 atoms, bands at 53 k-points): from 9 s to 12 s (both of those: 120 k-points) on 16 vCPUs (AMD EPYC), summing to 32 s.", "Together these used 58 vCPU-minutes."]}}